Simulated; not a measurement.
{"formula": "Cu3SbS3", "space_group": "P2_12_12_1", "property": "second-order optical susceptibility", "method": {"name": "r²SCAN perturbation theory to third order, for the electrons at low frequency with the ions held", "program": "The DFT code, with our own scripts for the figures over directions", "known_error": "In our tests on CdTe, ZnGeP₂, GaAs and ZnO, whose gaps in r²SCAN are under 1.5 eV, the largest entries were 1.2, 1.2, 1.35 and 3.2 times those measured with infrared light (ZnO's by Zu et al., arXiv:2304.14532), and a smaller entry was far rougher."}, "notes": ["The response has local fields but no excitons, and keeps r²SCAN's own gap, which is about 1.3 eV on its k-mesh, though a mesh can miss the band edges.", "d is half of χ⁽²⁾, in Voigt's notation with x, y and z along a, b and c. Symmetry, and Kleinman's at low frequency, gives the entries that aren't listed, and all change sign in the inverted crystal.", "A powder's d is Kurtz and Perry's root mean square over orientations, which ignores phase matching. The largest d is a size, without its sign.", "Copper's filled 3d levels lie too high in r²SCAN, which often makes the gap far too narrow, so the electrons' response may be several times too large.", "The values leave out spin–orbit coupling.", "The remaining notes are on the crystal's structure and ground state.", "r²SCAN puts Cu's and Ag's filled d levels too high, so such a compound's gap is typically 0.6 to 1.1 eV too narrow, and can close."], "values": {"powder_d_pm_per_V": 12.1, "largest_d_with_pump_and_harmonic_polarised_alike_pm_per_V": 16.6, "light_polarised_for_that_d": "at θ = 55° from z and φ = 45° from x", "d_pm_per_V": {"d14": -14.4}, "refractive_indices_for_light_polarised": {"along a": 3.078, "along b": 2.853, "along c": 3.205}, "miller_ratio_pm_per_V": 0.021}, "structure": {"cell": {"a": 6.503, "b": 8.031, "c": 10.268}, "sites": [["Cu", "4a", 0.0141, 0.0757, 0.0368], ["Cu", "4a", 0.0578, 0.6692, 0.0935], ["Cu", "4a", 0.1315, 0.8685, 0.4141], ["Sb", "4a", 0.1142, 0.7267, 0.7636], ["S", "4a", 0.1, 0.3164, 0.9263], ["S", "4a", 0.0988, 0.3379, 0.5553], ["S", "4a", 0.123, 0.0498, 0.2472]], "relaxed_in": "r²SCAN", "starting_structure": "a calculated one from the Materials Project"}, "ground_state": {"method": "r²SCAN", "program": "dft", "energy_above_hull_meV_per_atom": 39, "magnetic_order": "none"}, "notes_on_the_results": {"notes": ["Miller's ratio is the powder's d over the cube of the mean linear susceptibility. The run bounds its own numerical error at 0.04 pm/V in an entry of d."]}, "run_times": {"this_property": ["r²SCAN DFPT Raman tensors and χ⁽²⁾ with their ground state (28 atoms, 36 k-points, 120-point k-mesh for the density and further k-points of its own for the field's response): 20 min on 16 vCPUs (Intel Xeon)."]}}